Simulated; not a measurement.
{"material": "Co(0001) on SrMoO₄(001) (scheelite structure)", "family": "metal films on oxides and halides", "design": {"metal": "Co(0001)", "substrate": "SrMoO4(001)"}, "interface": "Co(0001) on SrMoO₄(001) (scheelite structure)", "metal_structure": "hcp", "model": "A clean film on a clean face, at 0 K. It is strained to a common cell with at least six of its atoms to a layer, and never to a smaller one or a multiple of that, even where the two lattices match, so it usually meets the face at many different sites. The work of adhesion is the work to part them, or twice the metal's surface energy if that is less. The contact angle follows from it by the Young–Dupré equation.", "method": "r²SCAN+rVV10 with PAW at 450 eV, in the DFT code. The learned potential PET-MAD searched for the face's reconstruction and the film's placing, and DFT relaxed the lowest that it found, with the ceramic's lower half held and the film's outer layers rigid. There is no dipole correction. Each material's crystal and surface energy, and an insulator's band edges, were calculated once beforehand, and aren't among this design's timed runs.", "check_against_measurements": {"summary": "The work of adhesion was compared with published wetting, mostly read at second hand (Harding 1970, Ogino 1973, Li 1992, Gladkikh 2015, and others). Nearly all is of liquid drops, whose works were divided by 0.78, the median ratio of the liquids' measured tensions to the calculated surface energies. On 46 pairs, changes were 0.73 J/m² off, against 0.84 for predicting none, but changes of substrate alone were no better than predicting none, and Fe, Co and Ni on silica came out about 1 J/m² too low. So the least change is supported only for a change of metal. A single contact angle, fitted to all pairs, does better, at 0.60. Pairs that reacted in the laboratory were left out, though some are allowed here, such as Ti on MgO. The angle was not scored, and the height and the barrier are unchecked. Three pairs that were found later, on Y₂O₃ and BaTiO₃, were missed by 0.4 to 0.6 J/m², and leave those figures nearly as they are. Only 16 of the listed crystals were compared, so the rest are unchecked, as are films of Sb, Bi and compounds.", "properties": {"work of adhesion": {"bar": "missed, with an error in a change of 0.73 J/m² where at most 0.45 was allowed, and 73% of signs right where 80% were needed", "least_change_taken_as_resolved": "0.8 J/m²"}}, "failed": {"a work of adhesion's change between two substrates": "an error in a change of 0.68 J/m², against a bar of 0.45 and 0.60 for predicting no change"}}, "warnings": ["A barrier below about 1 eV may be no barrier at all, since r²SCAN's Fermi level stops near its own conduction edge, which lies up to 0.8 eV below HSE06's.", "The pair was screened for reactions by a potential with no spin, which can miss this metal's.", "There is no Hubbard U, and no spin unless the metal is a magnet, so electrons that pass to the oxide's cations are poorly described."], "work_of_adhesion_J_per_m2": 0.88, "work_to_part_J_per_m2": 0.88, "work_to_part_before_sides_relax_J_per_m2": 1.72, "work_to_part_by_PET_MAD_J_per_m2": 1.1, "given_back_as_sides_relax_J_per_m2": {"film": 0.15, "ceramic": 0.69}, "contact_angle_degrees": 131, "metal_surface_energy_J_per_m2": 2.55, "ceramic_surface_energy_mean_of_both_faces_J_per_m2": 0.67, "first_layer_above_highest_ceramic_atom_angstrom": 1.54, "first_layer_to_nearest_ceramic_atom": {"Co–O": {"least_angstrom": 1.95, "mean_angstrom": 2.35, "film_atoms": 21, "film_atoms_near_the_least": 13, "near_means_within_angstrom": 0.35}, "Co–Sr": {"least_angstrom": 2.99, "mean_angstrom": 3.57, "film_atoms": 21, "film_atoms_near_the_least": 5, "near_means_within_angstrom": 0.35}, "Co–Mo": {"least_angstrom": 2.58, "mean_angstrom": 3.3, "film_atoms": 21, "film_atoms_near_the_least": 6, "near_means_within_angstrom": 0.35}}, "in_the_top_angstrom_of_a_cell_of_the_bare_face": "2 O, 1 Sr and 1 Mo", "area_angstrom2": 116.0, "film_principal_strains": [0.0683, -0.0173], "angle_as_laid_between_film_shortest_in_plane_bond_and_face_shortest_repeat_degrees": 11.3, "k_mesh": [4, 2, 1], "electron_barrier_with_HSE06_edges_eV": 0.94, "ceramic_HSE06_gap_on_its_mesh_eV": 5.23, "barrier_range_over_the_middle_atoms_eV": 0.47, "barrier_definition": "The bulk's HSE06 conduction edge, lined up on the electrostatic potential at the slab's middle atoms, less the slab's r²SCAN+rVV10 Fermi level. The range is the span of those atoms' line-ups. That span is between single sites of a thin, relaxed slab, and isn't the mean's error. In 173 test designs the innermost atoms alone moved the mean by at most about 0.25 eV.", "bulk_HSE06_and_r2SCAN_edges_seconds_on_16_CPUs": 236, "crystals": ["SrMoO₄ is indexed in I41/a, with a = 5.385 Å, c = 11.894 Å, as DFT relaxed it. It started from the Crystallography Open Database's entry 4001303, which PET-MAD relaxed first."], "structure_relaxed_by_PET_MAD": {"cell_angstrom": [[5.385, 5.385, 0.0], [-10.769, 10.769, 0.0], [0.0, 0.0, 29.412]], "elements": ["O", "O", "O", "O", "O", "O", "O", "O", "Sr", "Sr", "Sr", "Sr", "Mo", "Mo", "Mo", "Mo", "O", "O", "O", "O", "O", "O", "O", "O", "O", "O", "O", "O", "O", "O", "O", "O", "Sr", "Sr", "Sr", "Sr", "Mo", "Mo", "Mo", "Mo", "O", "O", "O", "O", "O", "O", "O", "O", "O", "O", "O", "O", "O", "O", "O", "O", "Sr", "Sr", "Sr", "Sr", "Mo", "Mo", "Mo", "Mo", "O", "O", "O", "O", "O", "O", "O", "O", "O", "O", "O", "O", "O", "O", "O", "O", "Sr", "Sr", "Sr", "Sr", "Mo", "Mo", "Mo", "Mo", "O", "O", "O", "O", "O", "O", "O", "O", "Co", "Co", "Co", "Co", "Co", "Co", "Co", "Co", "Co", "Co", "Co", "Co", "Co", "Co", "Co", "Co", "Co", "Co", "Co", "Co", "Co", "Co", "Co", "Co", "Co", "Co", "Co", "Co", "Co", "Co", "Co", "Co", "Co", "Co", "Co", "Co", "Co", "Co", "Co", "Co", "Co", "Co", "Co", "Co", "Co", "Co", "Co", "Co", "Co", "Co", "Co", "Co", "Co", "Co", "Co", "Co", "Co", "Co", "Co", "Co", "Co", "Co", "Co", "Co", "Co", "Co", "Co", "Co", "Co", "Co", "Co", "Co", "Co", "Co", "Co", "Co", "Co", "Co", "Co", "Co", "Co", "Co", "Co", "Co"], "positions_angstrom": [[-4.56, 9.26, 5.501], [-4.56, 14.645, 5.501], [0.824, 3.875, 5.501], [0.824, 9.26, 5.501], [-0.823, 6.898, 5.5], [-6.207, 6.898, 5.5], [-6.207, 12.282, 5.5], [-0.823, 1.513, 5.5], [-2.69, 10.77, 6.461], [-8.075, 10.77, 6.461], [2.694, 5.385, 6.461], [-2.69, 5.385, 6.461], [-5.383, 8.078, 6.497], [-5.383, 13.463, 6.497], [0.002, 2.693, 6.497], [0.002, 8.078, 6.497], [-1.293, 8.924, 7.417], [-6.678, 8.924, 7.417], [-6.678, 14.309, 7.417], [-1.293, 3.539, 7.417], [-4.088, 7.231, 7.415], [-4.088, 12.615, 7.415], [1.297, 1.846, 7.415], [1.297, 7.231, 7.415], [-1.266, 6.171, 8.418], [-1.266, 11.555, 8.418], [-6.651, 11.555, 8.418], [4.119, 6.171, 8.418], [-4.116, 9.984, 8.419], [-9.5, 9.984, 8.419], [1.269, 4.599, 8.419], [-4.116, 4.599, 8.419], [-2.692, 8.077, 9.389], [-8.076, 8.077, 9.389], [-8.076, 13.461, 9.389], [-2.692, 2.692, 9.389], [-5.384, 5.384, 9.388], [-5.384, 10.769, 9.388], [-10.768, 10.769, 9.388], [0.001, 5.384, 9.388], [-0.756, 9.497, 10.367], [-6.14, 9.497, 10.367], [-6.14, 14.882, 10.367], [-0.756, 4.112, 10.367], [-4.629, 6.657, 10.367], [-4.629, 12.041, 10.367], [0.756, 1.272, 10.367], [0.756, 6.657, 10.367], [-1.931, 6.698, 11.458], [-1.938, 12.071, 11.449], [-7.328, 12.072, 11.433], [3.479, 6.711, 11.427], [-3.463, 9.452, 11.434], [-8.87, 9.449, 11.413], [1.953, 4.075, 11.442], [-3.442, 4.081, 11.454], [-5.376, 8.05, 12.374], [-5.409, 13.456, 12.4], [0.024, 2.694, 12.369], [-0.003, 8.086, 12.388], [-2.665, 5.376, 12.379], [-2.72, 10.767, 12.356], [-8.1, 10.753, 12.33], [2.726, 5.394, 12.338], [-3.935, 6.108, 13.385], [-4.013, 11.489, 13.334], [-9.372, 11.473, 13.331], [1.456, 6.131, 13.335], [-1.462, 10.024, 13.368], [-6.832, 9.987, 13.304], [3.993, 4.681, 13.348], [-1.362, 4.642, 13.338], [-4.01, 8.653, 14.816], [-3.953, 14.245, 14.863], [1.314, 3.182, 14.736], [1.309, 8.801, 14.644], [-1.399, 7.35, 14.798], [-6.777, 7.451, 14.677], [-6.774, 12.73, 14.672], [-1.52, 2.029, 14.915], [-5.442, 5.427, 15.263], [-5.49, 10.639, 15.248], [-10.761, 10.874, 15.347], [0.164, 5.393, 15.284], [-2.678, 8.018, 15.826], [-8.115, 7.927, 15.747], [-8.052, 13.425, 15.7], [-2.744, 3.002, 15.747], [-3.787, 6.658, 16.75], [-3.559, 11.759, 16.18], [-8.677, 11.76, 16.498], [1.635, 6.947, 16.782], [-1.816, 9.535, 16.57], [-7.142, 9.375, 16.767], [3.428, 4.27, 16.219], [-1.94, 4.577, 16.152], [1.458, 17.098, 18.037], [-2.14, 13.488, 18.121], [-4.729, 14.024, 18.184], [-0.314, 15.268, 18.156], [-2.904, 15.868, 17.912], [-5.44, 16.283, 18.348], [-8.109, 16.768, 18.122], [-0.948, 17.619, 18.251], [-3.812, 18.111, 18.03], [-6.214, 18.541, 18.182], [-8.807, 19.064, 18.096], [-11.451, 19.682, 18.068], [-1.899, 19.859, 17.993], [-4.493, 20.342, 18.228], [-7.018, 20.841, 18.031], [-9.563, 21.391, 18.146], [-12.036, 22.007, 18.26], [-5.184, 22.693, 18.143], [-7.766, 23.192, 18.089], [-10.279, 23.722, 18.097], [-8.448, 25.578, 18.072], [-2.53, 12.089, 20.004], [-0.645, 13.841, 20.011], [-3.268, 14.429, 20.002], [1.1, 15.667, 19.94], [-1.516, 16.137, 20.007], [-3.936, 16.683, 20.019], [-6.702, 17.19, 20.03], [0.412, 17.962, 20.028], [-2.3, 18.481, 19.987], [-4.819, 18.944, 20.033], [-7.394, 19.51, 20.004], [-9.968, 19.997, 19.952], [-5.922, 14.8, 20.034], [-2.984, 20.767, 20.003], [-5.658, 21.299, 19.985], [-8.127, 21.775, 20.034], [-10.653, 22.336, 20.04], [-9.196, 17.659, 20.077], [-6.367, 23.606, 19.958], [-8.907, 24.138, 20.023], [-12.493, 20.524, 20.064], [1.446, 17.046, 21.908], [-2.144, 13.456, 21.908], [-4.708, 13.969, 21.908], [-0.349, 15.251, 21.908], [-2.913, 15.764, 21.908], [-5.477, 16.276, 21.908], [-8.041, 16.789, 21.908], [-1.118, 17.559, 21.908], [-3.682, 18.071, 21.908], [-6.247, 18.584, 21.908], [-8.811, 19.097, 21.908], [-11.375, 19.61, 21.908], [-1.888, 19.866, 21.908], [-4.452, 20.379, 21.908], [-7.016, 20.892, 21.908], [-9.58, 21.405, 21.908], [-12.144, 21.918, 21.908], [-5.221, 22.687, 21.908], [-7.785, 23.2, 21.908], [-10.349, 23.712, 21.908], [-8.554, 25.507, 21.908], [-2.486, 12.088, 23.912], [-0.691, 13.883, 23.912], [-3.255, 14.396, 23.912], [1.104, 15.678, 23.912], [-1.46, 16.191, 23.912], [-4.024, 16.704, 23.912], [-6.588, 17.217, 23.912], [0.335, 17.986, 23.912], [-2.229, 18.499, 23.912], [-4.794, 19.012, 23.912], [-7.358, 19.524, 23.912], [-9.922, 20.037, 23.912], [-5.819, 14.909, 23.912], [-2.999, 20.806, 23.912], [-5.563, 21.319, 23.912], [-8.127, 21.832, 23.912], [-10.691, 22.345, 23.912], [-9.153, 17.73, 23.912], [-6.332, 23.627, 23.912], [-8.896, 24.14, 23.912], [-12.486, 20.55, 23.912]]}, "structure_relaxed_by_DFT": {"cell_angstrom": [[5.385, 5.385, 0.0], [-10.769, 10.769, 0.0], [0.0, 0.0, 29.412]], "elements": ["O", "O", "O", "O", "O", "O", "O", "O", "Sr", "Sr", "Sr", "Sr", "Mo", "Mo", "Mo", "Mo", "O", "O", "O", "O", "O", "O", "O", "O", "O", "O", "O", "O", "O", "O", "O", "O", "Sr", "Sr", "Sr", "Sr", "Mo", "Mo", "Mo", "Mo", "O", "O", "O", "O", "O", "O", "O", "O", "O", "O", "O", "O", "O", "O", "O", "O", "Sr", "Sr", "Sr", "Sr", "Mo", "Mo", "Mo", "Mo", "O", "O", "O", "O", "O", "O", "O", "O", "O", "O", "O", "O", "O", "O", "O", "O", "Sr", "Sr", "Sr", "Sr", "Mo", "Mo", "Mo", "Mo", "O", "O", "O", "O", "O", "O", "O", "O", "Co", "Co", "Co", "Co", "Co", "Co", "Co", "Co", "Co", "Co", "Co", "Co", "Co", "Co", "Co", "Co", "Co", "Co", "Co", "Co", "Co", "Co", "Co", "Co", "Co", "Co", "Co", "Co", "Co", "Co", "Co", "Co", "Co", "Co", "Co", "Co", "Co", "Co", "Co", "Co", "Co", "Co", "Co", "Co", "Co", "Co", "Co", "Co", "Co", "Co", "Co", "Co", "Co", "Co", "Co", "Co", "Co", "Co", "Co", "Co", "Co", "Co", "Co", "Co", "Co", "Co", "Co", "Co", "Co", "Co", "Co", "Co", "Co", "Co", "Co", "Co", "Co", "Co", "Co", "Co", "Co", "Co", "Co", "Co"], "positions_angstrom": [[-4.56, 9.26, 5.501], [-4.56, 14.645, 5.501], [0.824, 3.875, 5.501], [0.824, 9.26, 5.501], [-0.823, 6.898, 5.5], [-6.207, 6.898, 5.5], [-6.207, 12.282, 5.5], [-0.823, 1.513, 5.5], [-2.69, 10.77, 6.461], [-8.075, 10.77, 6.461], [2.694, 5.385, 6.461], [-2.69, 5.385, 6.461], [-5.383, 8.078, 6.497], [-5.383, 13.463, 6.497], [0.002, 2.693, 6.497], [0.002, 8.078, 6.497], [-1.293, 8.924, 7.417], [-6.678, 8.924, 7.417], [-6.678, 14.309, 7.417], [-1.293, 3.539, 7.417], [-4.088, 7.231, 7.415], [-4.088, 12.615, 7.415], [1.297, 1.846, 7.415], [1.297, 7.231, 7.415], [-1.266, 6.171, 8.418], [-1.266, 11.555, 8.418], [-6.651, 11.555, 8.418], [4.119, 6.171, 8.418], [-4.116, 9.984, 8.419], [-9.5, 9.984, 8.419], [1.269, 4.599, 8.419], [-4.116, 4.599, 8.419], [-2.692, 8.077, 9.389], [-8.076, 8.077, 9.389], [-8.076, 13.461, 9.389], [-2.692, 2.692, 9.389], [-5.384, 5.384, 9.388], [-5.384, 10.769, 9.388], [-10.768, 10.769, 9.388], [0.001, 5.384, 9.388], [-0.756, 9.497, 10.367], [-6.14, 9.497, 10.367], [-6.14, 14.882, 10.367], [-0.756, 4.112, 10.367], [-4.629, 6.657, 10.367], [-4.629, 12.041, 10.367], [0.756, 1.272, 10.367], [0.756, 6.657, 10.367], [-1.922, 6.691, 11.368], [-1.93, 12.063, 11.395], [-7.333, 12.08, 11.398], [3.467, 6.692, 11.356], [-3.457, 9.474, 11.381], [-8.864, 9.464, 11.355], [1.917, 4.083, 11.378], [-3.463, 4.098, 11.388], [-5.382, 8.094, 12.403], [-5.396, 13.473, 12.421], [-0.022, 2.685, 12.423], [-0.017, 8.089, 12.406], [-2.685, 5.398, 12.311], [-2.712, 10.773, 12.33], [-8.119, 10.768, 12.299], [2.692, 5.395, 12.286], [-3.934, 6.167, 13.305], [-4.021, 11.49, 13.279], [-9.4, 11.474, 13.285], [1.431, 6.137, 13.278], [-1.46, 10.011, 13.328], [-6.854, 10.037, 13.296], [3.959, 4.676, 13.281], [-1.389, 4.679, 13.274], [-3.992, 8.832, 14.671], [-4.002, 14.176, 14.585], [1.26, 3.267, 14.594], [1.345, 8.823, 14.485], [-1.395, 7.405, 14.683], [-6.794, 7.323, 14.431], [-6.711, 12.926, 14.651], [-1.464, 1.968, 14.682], [-5.369, 5.419, 15.204], [-5.538, 10.767, 15.243], [-10.825, 10.746, 15.287], [0.107, 5.423, 15.223], [-2.682, 8.144, 15.659], [-8.114, 7.916, 15.477], [-8.135, 13.471, 15.584], [-2.722, 2.881, 15.554], [-3.609, 6.691, 16.448], [-3.554, 11.805, 16.083], [-8.689, 11.783, 16.204], [1.674, 6.91, 16.529], [-1.739, 9.577, 16.484], [-7.212, 9.299, 16.398], [3.134, 4.403, 16.239], [-1.896, 4.41, 16.065], [1.558, 17.065, 18.014], [-1.983, 13.505, 17.994], [-4.666, 13.945, 18.16], [-0.166, 15.155, 18.211], [-2.867, 15.752, 17.807], [-5.41, 16.197, 18.272], [-7.939, 16.643, 17.887], [-0.99, 17.508, 18.203], [-3.641, 18.001, 17.984], [-6.173, 18.444, 18.149], [-8.787, 18.973, 18.045], [-11.373, 19.532, 18.042], [-1.762, 19.756, 18.002], [-4.443, 20.216, 18.177], [-6.949, 20.718, 18.003], [-9.492, 21.275, 18.17], [-12.024, 21.982, 18.153], [-5.188, 22.598, 18.142], [-7.717, 23.06, 18.055], [-10.145, 23.613, 17.985], [-8.443, 25.508, 18.059], [-2.47, 11.946, 20.004], [-0.628, 13.655, 20.016], [-3.212, 14.222, 19.977], [1.172, 15.53, 20.015], [-1.464, 15.989, 20.0], [-3.966, 16.501, 20.026], [-6.658, 17.026, 20.032], [0.377, 17.794, 20.038], [-2.24, 18.318, 19.994], [-4.788, 18.783, 20.035], [-7.378, 19.342, 19.987], [-9.921, 19.823, 19.992], [-5.843, 14.696, 20.051], [-2.988, 20.602, 19.971], [-5.599, 21.124, 20.01], [-8.076, 21.647, 20.01], [-10.623, 22.167, 20.019], [-9.124, 17.503, 19.998], [-6.341, 23.461, 19.998], [-8.842, 24.001, 19.96], [-12.437, 20.4, 20.016], [1.557, 17.091, 22.009], [-2.033, 13.501, 22.009], [-4.597, 14.014, 22.009], [-0.238, 15.296, 22.009], [-2.802, 15.809, 22.009], [-5.366, 16.322, 22.009], [-7.93, 16.835, 22.009], [-1.007, 17.604, 22.009], [-3.571, 18.117, 22.009], [-6.135, 18.629, 22.009], [-8.699, 19.142, 22.009], [-11.264, 19.655, 22.009], [-1.776, 19.912, 22.009], [-4.34, 20.424, 22.009], [-6.904, 20.937, 22.009], [-9.469, 21.45, 22.009], [-12.033, 21.963, 22.009], [-5.11, 22.732, 22.009], [-7.674, 23.245, 22.009], [-10.238, 23.758, 22.009], [-8.443, 25.553, 22.009], [-2.374, 12.134, 24.013], [-0.58, 13.928, 24.013], [-3.144, 14.441, 24.013], [1.215, 15.723, 24.013], [-1.349, 16.236, 24.013], [-3.913, 16.749, 24.013], [-6.477, 17.262, 24.013], [0.446, 18.031, 24.013], [-2.118, 18.544, 24.013], [-4.682, 19.057, 24.013], [-7.246, 19.57, 24.013], [-9.81, 20.082, 24.013], [-5.708, 14.954, 24.013], [-2.887, 20.852, 24.013], [-5.452, 21.364, 24.013], [-8.016, 21.877, 24.013], [-10.58, 22.39, 24.013], [-9.041, 17.775, 24.013], [-6.221, 23.672, 24.013], [-8.785, 24.185, 24.013], [-12.375, 20.595, 24.013]]}, "notes_on_the_results": {"warnings": ["The ceramic's top, from which the height is taken, is at its highest O, and 0.27 Å above the bare face's. Of the atoms in its outer 1 Å, 4 of 8 O have risen by 0.14 to 0.27 Å, 4 of 4 Mo have risen by 0.22 to 0.40 Å and 2 of 8 O have sunk by 0.17 to 0.19 Å. The rest have kept their heights within 0.1 Å."]}, "run_times": ["search of a film's placings with PET-MAD (180 atoms): 360 s on 16 vCPUs (AMD EPYC).", "r²SCAN+rVV10 relaxation of a slab (180 atoms): 2,208 s on 60 vCPUs (AMD EPYC).", "r²SCAN+rVV10 relaxation of a slab, 4 runs (84 to 96 atoms): 112 to 3,505 s each on 16 vCPUs (AMD EPYC, Intel Xeon).", "r²SCAN+rVV10 levels of a slab (180 atoms): 354 s on 60 vCPUs (Intel Xeon)."]}